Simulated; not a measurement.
{"formula": "LaTaO4", "space_group": "Cmc2_1", "property": "dielectric response", "method": {"name": "r²SCAN perturbation theory, at 0 K", "program": "dft", "known_error": "In our tests against measurements, in r²SCAN, electronic permittivities under 5, in transition metals' compounds, were typically 10% off (4 crystals), and static ones over 40 were from 6 to 130% too high, the largest worst (8, mostly measured at room temperature)."}, "notes": ["The indices and the reflectance, at normal incidence, hold well below the gap and above the vibrations, and the polarisability is by Clausius and Mossotti's relation. A single permittivity is a mean over directions, and the single index and the reflectance follow from the mean electronic permittivity. The principal indices are listed lowest first, and the birefringence is their spread.", "Tensors have x along a and y in the plane of a and b, and a Born tensor is that of the atom at its site's listed position, with a row for each direction of the field. An element's sites are numbered in the structure's order.", "The listed frequencies are harmonic, at Γ and transverse, with each degenerate set given once. Stability away from Γ wasn't calculated.", "The static permittivity is for a cell that keeps its shape, so it leaves out any part from a piezoelectric strain.", "The values leave out spin–orbit coupling.", "The remaining notes are on the crystal's structure and ground state.", "In a wide-gap oxide of Ti, V, Nb, Ta, Mo or W, the gap in r²SCAN is typically 0 to 15% below the measured edge of absorption, by our tests."], "values": {"static_permittivity": 47.7, "electronic_permittivity": 4.69, "ionic_permittivity": 43.1, "refractive_index": 2.17, "principal_refractive_indices": [2.138, 2.154, 2.204], "birefringence": 0.066, "reflectance_below_the_gap": 0.136, "electronic_polarisability_Å3_per_formula_unit": 10.8, "static_permittivity_tensor": [[67.4, 0, 0], [0, 48.9, 0], [0, 0, 27.0]], "electronic_permittivity_tensor": [[4.86, 0, 0], [0, 4.57, 0], [0, 0, 4.64]], "born_charges_e": [{"site": "La", "mean": 4.37, "tensor": [[4.48, 0, 0], [0, 4.08, 0.54], [0, 0.42, 4.54]]}, {"site": "Ta", "mean": 7.04, "tensor": [[7.79, 0, 0], [0, 6.83, 0.44], [0, -0.5, 6.49]]}, {"site": "O1", "mean": -3.01, "tensor": [[-5.94, 0, 0], [0, -1.35, -0.12], [0, -0.29, -1.74]]}, {"site": "O2", "mean": -2.91, "tensor": [[-2.54, 0, 0], [0, -3.35, 0.16], [0, 0.24, -2.85]]}, {"site": "O3", "mean": -2.63, "tensor": [[-2.12, 0, 0], [0, -2.49, -1.07], [0, -1.04, -3.29]]}, {"site": "O4", "mean": -2.85, "tensor": [[-1.68, 0, 0], [0, -3.72, -1.65], [0, -1.65, -3.15]]}], "infrared_active_frequencies_cm-1": [77, 93, 95, 123, 127, 148, 155, 159, 243, 250, 255, 276, 288, 304, 325, 336, 366, 384, 423, 445, 500, 509, 580, 659, 663, 728, 828], "permittivity_that_each_adds": [9.1, 0.33, 3.58, 1.56, 0.99, 1.27, 15.6, 1.29, 0.79, 0.48, 0.01, 3.02, 0.13, 0.97, 0.55, 1.07, 0.28, 0.03, 0.28, 0.56, 0.12, 0.05, 0.62, 0.1, 0.12, 0.09, 0.03], "other_optical_frequencies_cm-1": [53, 112, 233, 326, 342, 567], "highest_polar_longitudinal_frequency_cm-1": 851}, "measured": ["Measured on LaTaO4 (monoclinic P21/c): electronic permittivity 4.63 (ceramic, 300 K, infrared reflectivity fit).", "Measured on LaTaO4 (P21/c): highest zone-centre phonon 832 cm⁻¹ (polycrystal, 97.5% dense, infrared reflectivity fit).", "Measured on LaTaO4 (monoclinic P21/c): static permittivity 21.2 (ceramic, 300 K, infrared reflectivity fit)."], "structure": {"cell": {"a": 3.952, "b": 14.714, "c": 5.648}, "sites": [["La", "4a", 0, 0.1712, 0], ["Ta", "4a", 0, 0.4149, 0.047], ["O", "4a", 0, 0.0865, 0.5798], ["O", "4a", 0, 0.301, 0.2534], ["O", "4a", 0, 0.3368, 0.78], ["O", "4a", 0, 0.4693, 0.3898]], "relaxed_in": "r²SCAN", "starting_structure": "a measured one from the Crystallography Open Database"}, "ground_state": {"method": "r²SCAN", "program": "dft", "energy_above_hull_meV_per_atom": 0, "magnetic_order": "none"}, "notes_on_the_results": {"notes": ["Of the 43.1 that the ions add to the mean permittivity, 15.6 comes from the vibration at 155 cm⁻¹ (kinetic energy 84% O and 14% La), 9.10 from that at 77 cm⁻¹ (43% La, 29% O and 28% Ta) and 3.58 from that at 95 cm⁻¹ (50% Ta and 46% La). The polar vibrations' mean frequency, weighted by what each adds and taken over inverse squares, is 120 cm⁻¹.", "The lowest optical vibration's kinetic energy is 87% Ta and 12% La, and the highest one's 99% O."]}, "run_times": {"this_property": ["r²SCAN DFPT Γ-point phonons, permittivity and Born charges with their ground state (12 atoms, 48 k-points, 48-point k-mesh for the field's response in a reduced basis): 4.2 min on 16 vCPUs (AMD EPYC)."]}}